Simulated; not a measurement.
{"material": "amorphous SiO₂/largely crystalline HfO₂ with an oxide layer of 75% Ti and 25% Bi", "family": "dipole layers between amorphous silica and largely crystalline hafnia", "design": {"dopant": "Ti", "codopant": "Bi", "share": 25}, "added_cations_1e14_per_cm2": {"Bi": 1.81, "Ti": 5.44}, "method": "Learned potentials made this structure. NEP89 quenched the two films, and PET-MAD relaxed them, and then, with every mass set to 25 u, melted the middle of the stack at 5000 K, held it at 3200 K for 4.5 ps, cooled it to 1400 K in 9 ps and then to 100 K, and relaxed it. r²SCAN at 500 eV (PAW, Γ point, dipole correction) then relaxed it for up to 12 steps, towards 0.12 eV/Å. Atoms tagged 0 stayed where the potentials put them, and those tagged 2 moved as one body. The undoped stacks' and crystalline oxides' values were calculated beforehand in the DFT code, with the same PAW files. A threshold shift is the vacuum step of a blank, which is the same stack with a layer of HfO₂, less this stack's.", "check_against_measurements": "This method missed its check: for six elements, differences between mean shifts were 0.32 V off, where 0.25 was allowed and predicting no change gives 0.44. That supports a large change's direction, and not its size. The other quantities are unchecked. No measured shift was compared for Bi. Measured with Ti alone, in other stacks: about +0.25 V for 1 nm of its oxide (Maeng et al., Applied Physics Letters 96, 082905, 2010).", "limits": "There is no silicon channel, gate metal or fixed charge, and the layer was put at the interface by hand. The potentials have no explicit long-range electrostatics. PET-MAD's energies favour large dipoles more than r²SCAN's do, so it probably exaggerates differences between layers. The slab's free faces can set its gap. The melt's height is fixed by an assumed volume for each oxide, which the added thickness mostly repeats.", "note": "This is one small glass. Its step scatters from glass to glass by 0.6 to 1.2 V, depending on the layer, so only the mean of many is a prediction. A state's shares are as the DFT code divides it among the atoms, and another division would give other shares.", "zero_of_the_shifts": "The blank only adds HfO₂ to HfO₂, which should shift nothing, yet its vacuum step lies 0.26 ± 0.05 V from that of the stack with no layer, for an unknown cause. So the zero of these shifts is unsure by about that much, and those from the blank were mostly more negative than the measured ones.", "threshold_shift_of_all_cells_V": {"mean": -0.28, "standard_error": 0.057, "cells": 126, "mean_from_the_stack_with_no_layer": -0.018}, "r2SCAN": {"vacuum_step_hafnia_less_silica_eV": -1.054, "slab_gap_eV": 3.315, "highest_filled_state_shares": {"Si": 0.0, "O": 0.94, "Hf": 0.03, "Ti": 0.01, "Bi": 0.01}, "lowest_empty_state_shares": {"Si": 0.0, "O": 0.21, "Hf": 0.02, "Ti": 0.74, "Bi": 0.02}, "threshold_shift_V": -0.474, "largest_force_left_eV_per_angstrom": 0.095, "dopants": {"Bi": {"effective_coordination_number": 3.32, "oxygen_bond_angstrom": 2.141, "share_of_its_oxygens_on_Si": 0.0, "share_of_its_oxygens_on_Hf": 0.71}, "Ti": {"effective_coordination_number": 4.47, "oxygen_bond_angstrom": 1.87, "share_of_its_oxygens_on_Si": 0.24, "share_of_its_oxygens_on_Hf": 0.62}}, "Si_O_Si_bridges": 45, "oxygens_on_one_Si": 6, "O_O_bonds": 0}, "structure_from_the_learned_potentials": {"cell_angstrom": [10.5, 10.5, 29.0], "elements": "Si O O O O O O O O O Si O Si O O Si Si Si O O O O Si O O O O O Si O O Si O O O Si Si O O O O O O O O Si O Si O O Si Si Si O Si Si Si Si O O Si O O Si O O O Si O O Si O O O Hf Hf Hf O O Hf Hf O O O O Hf O O O Hf O O Hf O O O Hf O O Hf Hf Hf O Hf O O O O Hf O Hf O O O Hf Hf O O O O Hf O Hf O Hf O O O O Hf O O O O O O O Hf O O O O Hf Hf O O O O O O Ti O Ti O Bi Ti O Bi O Ti O O O Ti O O Ti", "tags": "10111111100010110000100100100100111111000100100010111111100011001100011121121111111122221112121212122121122122222111212221212212122211211121122211111111111111111111111", "positions_angstrom": [[6.667, 4.4, 11.709], [1.604, 3.578, 8.58], [8.746, 1.62, 9.78], [0.567, 2.963, 10.846], [7.755, 5.563, 11.988], [8.127, 9.593, 9.65], [7.283, 0.39, 11.718], [5.982, 4.646, 10.228], [5.566, 9.288, 10.466], [5.848, 6.997, 8.943], [1.526, 3.075, 7.047], [8.261, 9.441, 5.316], [8.277, 1.632, 11.351], [1.726, 1.472, 6.982], [9.901, 6.949, 11.888], [0.546, 8.07, 11.686], [8.939, 3.014, 5.962], [4.393, 4.19, 6.989], [9.164, 0.213, 7.439], [5.529, 4.785, 5.931], [4.255, 0.992, 10.472], [5.599, 0.946, 6.145], [9.341, 0.075, 5.822], [0.334, 9.352, 12.633], [7.541, 5.536, 7.5], [2.897, 3.779, 6.384], [4.414, 1.716, 13.014], [0.413, 10.182, 5.56], [8.28, 0.438, 8.76], [1.998, 7.454, 12.043], [4.138, 5.215, 8.222], [7.196, 8.347, 5.948], [1.665, 5.321, 10.535], [7.552, 8.187, 11.746], [0.792, 0.487, 9.905], [0.63, 1.398, 11.254], [1.422, 9.562, 9.417], [5.234, 5.299, 16.304], [1.435, 9.415, 7.8], [3.192, 10.084, 5.911], [8.231, 4.339, 5.259], [9.716, 1.286, 12.087], [5.116, 2.912, 7.685], [6.744, 0.899, 8.474], [8.383, 6.724, 9.698], [7.1, 5.345, 5.941], [7.702, 2.66, 6.986], [7.386, 6.855, 8.444], [2.919, 9.334, 9.997], [7.171, 6.848, 5.26], [1.784, 3.76, 10.166], [4.975, 5.745, 9.542], [3.499, 1.782, 11.663], [7.51, 2.993, 11.728], [4.345, 10.054, 9.747], [8.398, 6.86, 11.318], [7.1, 9.487, 10.915], [1.708, 10.411, 6.543], [7.702, 8.119, 7.478], [9.097, 1.572, 5.17], [4.739, 1.483, 14.629], [2.722, 5.19, 12.967], [4.488, 10.1, 8.14], [6.295, 1.896, 7.283], [0.507, 8.432, 10.102], [2.035, 1.174, 12.054], [5.653, 8.899, 5.966], [4.717, 10.113, 6.531], [10.487, 3.394, 6.473], [3.164, 3.208, 10.893], [2.662, 6.065, 11.578], [4.041, 6.281, 10.758], [4.638, 5.989, 23.829], [1.083, 5.988, 20.199], [5.019, 6.039, 18.325], [6.077, 9.492, 22.303], [10.165, 2.798, 18.276], [3.408, 0.757, 15.259], [1.096, 7.753, 18.244], [8.132, 0.644, 19.769], [2.58, 7.903, 19.626], [5.038, 2.992, 15.197], [6.996, 0.761, 18.143], [6.245, 5.987, 20.145], [2.197, 5.991, 23.778], [0.827, 2.491, 22.297], [9.889, 9.491, 23.829], [4.962, 0.742, 22.011], [2.727, 4.198, 15.293], [4.454, 4.995, 14.446], [8.884, 9.169, 19.414], [10.211, 7.741, 22.015], [5.066, 0.885, 19.331], [4.964, 7.74, 22.016], [6.508, 7.459, 18.003], [10.213, 4.242, 22.013], [10.317, 9.322, 17.857], [2.197, 2.492, 23.771], [4.746, 1.723, 17.553], [8.743, 4.24, 23.406], [6.08, 2.491, 22.308], [7.67, 4.347, 19.668], [9.889, 5.991, 23.829], [7.459, 7.805, 19.717], [3.601, 9.836, 19.613], [4.963, 4.24, 22.015], [2.238, 0.739, 21.816], [6.332, 4.163, 18.222], [0.828, 5.992, 22.303], [2.197, 9.495, 23.776], [3.491, 4.239, 23.404], [7.448, 2.494, 23.785], [7.491, 4.237, 21.822], [6.255, 2.244, 20.237], [2.471, 4.223, 19.683], [10.346, 6.042, 18.566], [7.49, 0.746, 21.822], [0.988, 2.556, 20.039], [7.49, 7.741, 21.821], [4.638, 9.49, 23.827], [3.491, 0.739, 23.401], [8.745, 0.815, 14.606], [6.077, 5.99, 22.305], [6.06, 0.653, 15.157], [3.492, 7.739, 23.405], [7.447, 9.494, 23.776], [6.39, 9.662, 20.175], [2.241, 4.243, 21.817], [1.071, 9.417, 20.195], [8.742, 7.74, 23.405], [9.891, 2.49, 23.826], [10.211, 0.74, 22.011], [8.782, 6.2, 19.857], [1.056, 4.389, 18.224], [4.638, 2.488, 23.83], [3.755, 4.271, 18.12], [9.052, 4.484, 18.105], [1.962, 0.685, 19.668], [7.448, 5.992, 23.778], [3.448, 2.109, 19.77], [8.762, 2.613, 19.81], [2.24, 7.741, 21.821], [0.828, 9.491, 22.301], [8.743, 0.74, 23.406], [0.782, 2.19, 16.576], [1.76, 0.002, 17.722], [0.477, 9.607, 15.832], [10.383, 3.884, 14.428], [3.66, 7.466, 17.751], [5.596, 4.516, 12.888], [1.424, 4.96, 14.445], [8.963, 8.431, 14.354], [9.991, 2.251, 15.104], [9.989, 0.728, 18.673], [2.841, 7.928, 15.773], [7.573, 0.754, 16.26], [4.183, 6.963, 14.562], [7.775, 7.66, 15.984], [9.378, 7.389, 17.296], [9.954, 9.857, 14.192], [3.579, 6.088, 19.859], [1.277, 6.515, 15.298], [8.729, 2.244, 16.608], [1.725, 0.688, 15.964], [0.737, 1.074, 14.401], [8.345, 9.643, 16.666], [5.026, 3.435, 17.112]]}, "structure_after_r2SCAN": {"cell_angstrom": [10.5, 10.5, 29.0], "elements": "Si O O O O O O O O O Si O Si O O Si Si Si O O O O Si O O O O O Si O O Si O O O Si Si O O O O O O O O Si O Si O O Si Si Si O Si Si Si Si O O Si O O Si O O O Si O O Si O O O Hf Hf Hf O O Hf Hf O O O O Hf O O O Hf O O Hf O O O Hf O O Hf Hf Hf O Hf O O O O Hf O Hf O O O Hf Hf O O O O Hf O Hf O Hf O O O O Hf O O O O O O O Hf O O O O Hf Hf O O O O O O Ti O Ti O Bi Ti O Bi O Ti O O O Ti O O Ti", "tags": "10111111100010110000100100100100111111000100100010111111100011001100011121121111111122221112121212122121122122222111212221212212122211211121122211111111111111111111111", "positions_angstrom": [[6.669, 4.4, 11.682], [1.604, 3.578, 8.58], [8.732, 1.63, 9.768], [0.539, 2.985, 10.842], [7.801, 5.525, 11.945], [8.119, 9.592, 9.646], [7.287, 0.368, 11.713], [5.973, 4.654, 10.211], [5.536, 9.312, 10.47], [5.848, 6.997, 8.943], [1.526, 3.075, 7.047], [8.261, 9.441, 5.316], [8.254, 1.626, 11.333], [1.726, 1.472, 6.982], [9.89, 6.987, 11.891], [0.526, 8.109, 11.654], [8.939, 3.014, 5.962], [4.393, 4.19, 6.989], [9.164, 0.213, 7.439], [5.529, 4.785, 5.931], [4.244, 1.049, 10.378], [5.599, 0.946, 6.145], [9.341, 0.075, 5.822], [0.33, 9.427, 12.543], [7.541, 5.536, 7.5], [2.897, 3.779, 6.384], [4.405, 1.777, 12.896], [0.413, 10.182, 5.56], [8.28, 0.438, 8.76], [1.982, 7.502, 12.005], [4.138, 5.215, 8.222], [7.196, 8.347, 5.948], [1.614, 5.37, 10.471], [7.494, 8.144, 11.698], [0.753, 0.499, 9.86], [0.615, 1.406, 11.212], [1.406, 9.572, 9.406], [5.034, 5.368, 16.165], [1.435, 9.415, 7.8], [3.192, 10.084, 5.911], [8.231, 4.339, 5.259], [9.7, 1.276, 12.049], [5.116, 2.912, 7.685], [6.744, 0.899, 8.474], [8.405, 6.72, 9.676], [7.1, 5.345, 5.941], [7.702, 2.66, 6.986], [7.386, 6.855, 8.444], [2.899, 9.368, 10.004], [7.171, 6.848, 5.26], [1.742, 3.798, 10.152], [4.968, 5.75, 9.532], [3.479, 1.823, 11.568], [7.478, 2.977, 11.711], [4.328, 10.075, 9.736], [8.4, 6.852, 11.295], [7.078, 9.477, 10.9], [1.708, 10.411, 6.543], [7.702, 8.119, 7.478], [9.097, 1.572, 5.17], [4.622, 1.537, 14.509], [2.66, 5.209, 12.865], [4.488, 10.1, 8.14], [6.295, 1.896, 7.283], [0.49, 8.428, 10.061], [2.037, 1.184, 11.971], [5.653, 8.899, 5.966], [4.717, 10.113, 6.531], [10.487, 3.394, 6.473], [3.136, 3.262, 10.845], [2.619, 6.114, 11.504], [4.01, 6.314, 10.712], [4.418, 6.058, 23.617], [0.86, 6.044, 19.993], [4.816, 6.118, 18.127], [5.856, 9.562, 22.09], [9.959, 2.894, 18.093], [3.264, 0.821, 15.073], [0.918, 7.826, 18.044], [7.938, 0.731, 19.572], [2.391, 8.006, 19.425], [4.914, 3.044, 15.075], [6.813, 0.877, 17.947], [6.037, 6.07, 19.932], [1.976, 6.06, 23.565], [0.606, 2.561, 22.085], [9.668, 9.56, 23.616], [4.742, 0.811, 21.799], [2.593, 4.224, 15.155], [4.336, 5.049, 14.31], [8.682, 9.252, 19.207], [9.991, 7.811, 21.802], [4.859, 0.946, 19.147], [4.743, 7.809, 21.803], [6.339, 7.518, 17.777], [9.992, 4.311, 21.801], [10.152, 9.411, 17.684], [1.976, 2.561, 23.558], [4.509, 1.765, 17.364], [8.522, 4.309, 23.194], [5.859, 2.56, 22.095], [7.479, 4.441, 19.468], [9.668, 6.06, 23.616], [7.259, 7.892, 19.508], [3.39, 9.9, 19.437], [4.742, 4.309, 21.802], [2.018, 0.808, 21.603], [6.138, 4.215, 18.046], [0.607, 6.061, 22.09], [1.976, 9.564, 23.563], [3.27, 4.308, 23.191], [7.227, 2.563, 23.572], [7.27, 4.306, 21.61], [6.045, 2.305, 20.032], [2.244, 4.326, 19.479], [10.145, 6.13, 18.352], [7.27, 0.816, 21.61], [0.786, 2.646, 19.837], [7.269, 7.81, 21.609], [4.417, 9.559, 23.614], [3.27, 0.808, 23.188], [8.602, 0.958, 14.452], [5.856, 6.059, 22.092], [5.924, 0.681, 15.009], [3.271, 7.809, 23.192], [7.227, 9.564, 23.563], [6.185, 9.733, 19.96], [2.02, 4.312, 21.604], [0.852, 9.495, 19.972], [8.521, 7.81, 23.192], [9.67, 2.559, 23.614], [9.991, 0.81, 21.798], [8.582, 6.302, 19.644], [0.852, 4.481, 18.003], [4.417, 2.558, 23.617], [3.553, 4.346, 17.956], [8.842, 4.578, 17.912], [1.748, 0.775, 19.471], [7.227, 6.061, 23.565], [3.246, 2.164, 19.575], [8.557, 2.7, 19.619], [2.019, 7.81, 21.608], [0.607, 9.56, 22.089], [8.522, 0.81, 23.193], [0.626, 2.284, 16.434], [1.598, 0.063, 17.539], [0.302, 9.748, 15.656], [10.23, 4.014, 14.303], [3.5, 7.587, 17.545], [5.595, 4.563, 12.848], [1.308, 5.024, 14.319], [8.82, 8.605, 14.176], [9.847, 2.376, 14.961], [9.813, 0.817, 18.497], [2.755, 8.038, 15.552], [7.43, 0.86, 16.098], [4.094, 7.027, 14.378], [7.594, 7.793, 15.783], [9.205, 7.476, 17.062], [9.82, 10.012, 14.012], [3.362, 6.183, 19.651], [1.222, 6.591, 15.163], [8.579, 2.357, 16.453], [1.572, 0.792, 15.802], [0.616, 1.233, 14.242], [8.186, 9.748, 16.509], [4.827, 3.477, 16.977]]}, "run_times": ["melt and quench of 2 cells with the learned potential PET-MAD, 64 runs (167 atoms): 2,158 to 6,281 s each on 4 vCPUs (AMD EPYC, Intel Xeon).", "r²SCAN relaxation, 128 runs (167 atoms): 103 to 1,185 s each on 16 vCPUs (AMD EPYC, Intel Xeon).", "HSE06 single point, 4 runs (167 atoms): 488 to 725 s each on 16 vCPUs (AMD EPYC, Intel Xeon)."]}